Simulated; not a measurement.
{"step": "CCHCHCCCO* → CCHCHCC* + CO*", "face": "Rh(211)", "about": "Part of a network of reactions for the thermal atomic layer deposition of Rh on itself. The slab was cut from the crystal at rev-vdW-DF2's lattice (a = 3.811 Å), and is 8.4 Å thick, with its lowest 50% of atoms held. It has (111) terraces three atoms wide, between (100) steps. In rev-vdW-DF2's tests of this slab with Cl, CO and an adatom, a finer k-mesh than the energies' moved an energy of adsorption by up to 0.02 eV (1.3%), a wider cell (where the site was the same) by 0.006 eV (0.4%), and more held layers by 0.03 eV (1.7%), where the percentages are of those energies' mean size. The clean slab has no moment in rev-vdW-DF2, but r²SCAN+rVV10 has a magnetic state that is 2 meV an atom lower, which isn't used.", "method": "Plane-wave PAW DFT in our DFT code. rev-vdW-DF2 made the structures and vibrations, from starts that learned potentials proposed, and r²SCAN+rVV10, optB88-vdW and RPBE are single points on those structures. optB88-vdW is close kin to rev-vdW-DF2, so their agreement shows little, and RPBE has no dispersion, so it binds large fragments too weakly. A star marks what is adsorbed. Each fragment is alone in its cell on a clean face, where a film that grows is crowded and rough. Energies are electronic, with no zero-point energy unless they say so. The slab is Rh72, with its lowest 36 atoms held, in a cell of 1.07 nm² by 25 Å, with a dipole correction. Its k-mesh is 2×2 shifted for structures and 3×3 for energies, which are extrapolated from a Gaussian smearing of 0.2 eV. Each energy had a search for lower electronic states. rev-vdW-DF2's also tested for a magnet, and the other methods have spin only where it found one. Wavenumbers are with the slab held still, so by the reduced mass the stretch of a bond to one of its atoms is too low, by up to about half where that atom is much the lighter. Reactants and products are each at their lowest found, and apart, from runs that aren't among those timed here. Atoms count as bonded within 1.22 times the sum of their covalent radii plus 0.1 Å, and hollows of different stacking aren't told apart.", "search": "The learned potential PET-MAD began 18 scans and 40 guesses with the bonds half made, and refined the lowest, which it also tried at 24 other places. Another learned potential climbed from 32 copies of the lowest tops. DFT tried 4 of the lowest paths, and a lower one may exist. Moves between sites and conformers are taken to be faster than the step. One calculator jumped between all these structures, which is the likely cause of any warning on its trajectory's energy.", "known_errors": ["Against 15 barriers of small molecules on Ru, Rh, Ir and NiAl, derived from measurements (three are those of functionals that match molecular beams, one of them RPBE), the mean absolute error was 0.41 eV (46% of the mean size) in rev-vdW-DF2, 0.50 (55%) in r²SCAN+rVV10, 0.35 (39%) in optB88-vdW and 0.16 (18%) in RPBE. On average rev-vdW-DF2 put the 7 from the gas 0.56 eV (77%) too low, the 5 splittings on the surface 0.29 eV (31%) too low and the 3 recombinations 0.28 eV (22%) too high. In rev-vdW-DF2, 29 differences between them of over 0.2 eV (0.87 on average) were 58% off, and 86% had the right sign. So rev-vdW-DF2 missed our pass mark (0.2 eV and 25%, with differences under 50% off and 85% right in sign). RPBE met it. Trends between faces are barely tested. No measured case had a halogen, a precursor or a large ligand, or was on Mo or a silicide.", "A random 162 steps were searched again on PET-MAD alone, about three times as hard and from another seed. In rev-vdW-DF2 its top was over 0.1 eV lower (about 14% of a typical barrier) in 24, and that much higher in 11. Only 10 of the lower ones were converged saddles that lead to the products, and those were at most 0.5 eV lower.", "As a test of the program alone, VASP made r²SCAN+rVV10 single points on the same structures for 1099 steps of smaller fragments without spin. Its barriers differed from our DFT code's by a mean 0.004 eV (0.6% of their mean size), and by at most 0.03."], "outcome": "The top is a saddle that was converged on DFT's forces, with a negative curvature along its mode. DFT relaxations from its two sides gave the structures before and after it. Those could stop at 0.05 eV/Å, so either may be a shelf and no true minimum.", "top_above_the_reactants_eV": {"rev-vdW-DF2": 0.27, "r²SCAN+rVV10": 0.32, "optB88-vdW": 0.24, "RPBE": 0.05, "range": "0.27 eV, 123% of their mean size (0.08 eV without RPBE)"}, "reaction_energy_eV": {"rev-vdW-DF2": -1.16, "r²SCAN+rVV10": -1.2, "optB88-vdW": -1.22, "RPBE": -1.48, "range": "0.32 eV, 25% of their mean size (0.06 eV without RPBE)", "signs": "agree"}, "rates": {"about": "By transition-state theory, at kT/h over the highest in free energy of the top and the two sides, with no tunnelling, diffusion or count of equivalent paths. Where two fragments meet, a constant is per site, and is to be multiplied by both coverages. The adsorbate's atoms vibrate harmonically on a rigid slab, with imaginary modes and those under 50 cm⁻¹ raised to that, which understates the entropy of what is loosely bound.", "°C": [200, 300, 400], "forward": {"rev-vdW-DF2_zero_point_change_to_the_top_eV": -0.05, "rev-vdW-DF2_prefactor_over_the_top_at_300_°C_per_s": "3.5e+13", "log10_rate_constant_per_s": {"rev-vdW-DF2": [11.1, 11.6, 12.0], "r²SCAN+rVV10": [10.5, 11.1, 11.6], "optB88-vdW": [11.5, 11.9, 12.2], "RPBE": [13.0, 13.1, 13.1], "range": [2.5, 2.0, 1.5], "range_without_RPBE": [1.0, 0.8, 0.6]}}, "backward": {"rev-vdW-DF2_zero_point_change_to_the_top_eV": -0.01, "rev-vdW-DF2_prefactor_over_the_top_at_300_°C_per_s": "4.5e+12", "log10_rate_constant_per_s": {"rev-vdW-DF2": [-2.6, 0.1, 2.0], "r²SCAN+rVV10": [-3.5, -0.6, 1.3], "optB88-vdW": [-2.8, -0.1, 1.8], "RPBE": [-4.0, -1.2, 0.8], "range": [1.4, 1.3, 1.2], "range_without_RPBE": [0.9, 0.7, 0.7]}}}, "in_rev-vdW-DF2": {"apart": {"CCHCHCCCO*": "C to 3 Rh (×2); C to 1 Rh (×2); C to 2 Rh (×2); O to 1 Rh", "CCHCHCC*": "C to 3 Rh (×2); C to 2 Rh; C to 1 Rh", "CO*": "C to 2 Rh"}, "along_the_path": {"before": {"eV_against_the_top_on_the_structures_mesh": -0.16, "parting_C7–C8_Å": 1.48, "bonded": "C to 3 Rh (×2); C to 1 Rh (×3); C to 2 Rh"}, "top": {"eV_against_the_top_on_the_structures_mesh": 0.0, "parting_C7–C8_Å": 1.75, "bonded": "C to 3 Rh (×2); C to 1 Rh (×3); C to 2 Rh"}, "after": {"eV_against_the_top_on_the_structures_mesh": -1.39, "parting_C7–C8_Å": 3.3, "bonded": "C to 3 Rh (×3); C to 1 Rh; C to 2 Rh"}}, "at_the_top": {"bonds_to_the_slab_Å": {"C1–Rh(s)": [2.0, 2.02, 2.02], "C2–Rh(s)": [2.53], "C4–Rh(s)": [2.12], "C6–Rh(s)": [2.1, 2.1], "C7–Rh(s)": [1.99, 2.14, 2.18], "C8–Rh(s)": [1.87]}, "own_bonds_Å": {"C1–C2": 1.44, "C2–H3": 1.1, "C2–C4": 1.46, "C4–H5": 1.09, "C4–C6": 1.46, "C6–C7": 1.41, "C7–C8": 1.75, "C8–O9": 1.18}, "bader_charge_e": -0.91, "bader_charges_e": {"C1": -0.32, "C2": -0.08, "H3": 0.07, "C4": -0.05, "H5": 0.07, "C6": -0.19, "C7": -0.29, "C8": 0.95, "O9": -1.08}, "work_function_eV": {"clean": 5.15, "with_it": 5.02}, "d_band_centre_of_the_bonded_atoms_when_clean_eV": -1.77, "largest_move_of_a_slab_atom_Å": 0.28, "wavenumbers_cm-1": "385i 57 165 211 230 279 347 386 405 426 450 464 502 524 643 710 755 835 900 1000 1105 1238 1257 1317 1845 3000 3067", "structure_Å": "C1 0.00 0.00 0.12; C2 -0.43 -0.69 1.31; H3 -1.00 -0.13 2.07; C4 0.15 -1.97 1.71; H5 -0.14 -2.39 2.68; C6 1.21 -2.59 0.93; C7 2.20 -1.90 0.18; C8 3.15 -0.90 1.26; O9 3.27 -1.01 2.42; Rh(s) 0.89 -1.11 -1.32; Rh(s) -1.22 0.61 -1.35; Rh(s) 1.20 1.48 -0.56; Rh(s) -2.58 -1.16 0.06; Rh(s) -0.66 -2.98 0.04; Rh(s) 1.56 -4.50 0.13; Rh(s) 3.02 -2.84 -1.37; Rh(s) 3.41 -0.20 -0.46"}}, "run_times": ["a search for a fragment's poses with the learned potential PET-MAD (81 atoms): 1,190 s on 16 vCPUs (Intel Xeon).", "a search for a step's saddles with the learned potential PET-MAD (81 atoms): 669 s on 16 vCPUs (Intel Xeon).", "rev-vdW-DF2 search for a saddle and its ends in our DFT code, with the learned potential PET-MAD choosing the steps, 2 runs (81 atoms): 688 to 1,473 s each on 16 vCPUs (AMD EPYC, Intel Xeon).", "rev-vdW-DF2 relaxation of a slab in our DFT code (72 atoms): 34 s on 16 vCPUs (AMD EPYC).", "rev-vdW-DF2 single point on a slab in our DFT code, with a search for lower electronic states, 3 runs (72 to 81 atoms): 25 to 363 s each on 16 vCPUs (AMD EPYC).", "r²SCAN+rVV10 single point on a slab in our DFT code, with a search for lower electronic states, 2 runs (72 to 81 atoms): 122 to 524 s each on 16 vCPUs (AMD EPYC, Intel Xeon).", "optB88-vdW single point on a slab in our DFT code, with a search for lower electronic states, 2 runs (72 to 81 atoms): 38 to 91 s each on 16 vCPUs (AMD EPYC).", "RPBE single point on a slab in our DFT code, with a search for lower electronic states, 2 runs (72 to 81 atoms): 29 to 52 s each on 16 vCPUs (AMD EPYC).", "searches for saddles and their ends with a learned potential, and not DFT (81 atoms): 42 s on one shared H100.", "rev-vdW-DF2 force constants of an adsorbate by finite differences in our DFT code, 2 runs (81 atoms): 594 to 1,077 s each on 16 vCPUs (AMD EPYC, Intel Xeon)."]}